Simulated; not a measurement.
{"formula": "Cs2H6TeO6Cl2", "space_group": "P2_1/c", "property": "electric field gradients and quadrupole couplings", "method": {"name": "r²SCAN", "program": "dft", "known_error": "In our tests on 74 crystals, 83 quadrupole couplings of various elements lay typically 10% from the measured ones, and within 25% four times in five, though small ones can be far off."}, "notes": ["The gradients are for atoms at rest. Vzz is the tensor's principal value of largest size. A coupling is the size of eQVzz/h, for the isotope's tabulated quadrupole moment Q (Stone, IAEA, INDC(NDS)-0833, 2021). A site's number counts its element's sites in the structure's order.", "Spin–orbit coupling is left out, which can move the gradients at and beside Te. In our tests it moved some heavy elements' by next to nothing, and Bi's in Bi₂Se₃ by over half.", "Our tests had no ²H. Where water or a CH₃, NH₃ or NH₄ group turns, a measured coupling is an average, and can be far smaller.", "The remaining notes are on the crystal's structure and ground state.", "The gap in r²SCAN is typically 20 to 30% too narrow, by our tests."], "caution": "Some of these results are doubtful; see the notes after them.", "structure": {"cell": {"a": 6.282, "b": 11.19, "c": 7.923, "beta": 107.84}, "sites": [["Cs", "4e", 0.2416, 0.1301, 0.5576], ["H", "4e", 0.1556, 0.643, 0.3315], ["H", "4e", 0.2188, 0.6534, 0.7], ["H", "4e", 0.3821, 0.0795, 0.0744], ["Te", "2a", 0, 0, 0], ["Cl", "4e", 0.3773, 0.6692, 0.1877], ["O", "4e", 0.0168, 0.6406, 0.3654], ["O", "4e", 0.1734, 0.5723, 0.7213], ["O", "4e", 0.2643, 0.0674, 0.9613]], "relaxed_in": "r²SCAN", "starting_structure": "a calculated one from the Open Quantum Materials Database"}, "values": {"sites": {"Cs": {"Vzz_1e21_V_per_m2": 4.18, "asymmetry": 0.69, "isotope": "133Cs", "quadrupole_coupling_size_MHz": 0.347, "highest_NQR_line_MHz": 0.071}, "H1": {"Vzz_1e21_V_per_m2": 3.3, "asymmetry": 0.11, "isotope": "2H", "quadrupole_coupling_size_MHz": 0.228, "highest_NQR_line_MHz": 0.177}, "H2": {"Vzz_1e21_V_per_m2": 3.56, "asymmetry": 0.1, "isotope": "2H", "quadrupole_coupling_size_MHz": 0.246, "highest_NQR_line_MHz": 0.191}, "H3": {"Vzz_1e21_V_per_m2": 3.59, "asymmetry": 0.11, "isotope": "2H", "quadrupole_coupling_size_MHz": 0.248, "highest_NQR_line_MHz": 0.193}, "Te": {"Vzz_1e21_V_per_m2": -5.09, "asymmetry": 0.53}, "Cl": {"Vzz_1e21_V_per_m2": -1.96, "asymmetry": 0.61, "Vzz_axis": "at 85° to the line to its nearest atom, an H", "isotope": "35Cl", "quadrupole_coupling_size_MHz": 3.88, "highest_NQR_line_MHz": 2.05}, "O1": {"Vzz_1e21_V_per_m2": -12.8, "asymmetry": 0.9, "isotope": "17O", "quadrupole_coupling_size_MHz": 7.9, "highest_NQR_line_MHz": 2.13}, "O2": {"Vzz_1e21_V_per_m2": -13.0, "asymmetry": 0.88, "isotope": "17O", "quadrupole_coupling_size_MHz": 8.08, "highest_NQR_line_MHz": 2.18}, "O3": {"Vzz_1e21_V_per_m2": -13.2, "asymmetry": 0.88, "isotope": "17O", "quadrupole_coupling_size_MHz": 8.17, "highest_NQR_line_MHz": 2.2}}}, "ground_state": {"method": "r²SCAN", "program": "dft", "energy_above_hull_meV_per_atom": 0, "magnetic_order": "none"}, "notes_on_the_results": {"notes": ["By Löwdin's projections, Cl's p orbital along the axis of Vzz holds 1.85 electrons, and the two across it 1.84 each on average. These counts move charge from anions to cations, so they compare only between sites with like neighbours, and to about 0.03 electron. In our tests an imbalance of under 0.2 electron followed the gradient poorly.", "Where the asymmetry is near 1, Vzz's sign and axis say little."]}, "run_times": {"this_property": ["r²SCAN single point with electric field gradients (34 atoms, 90 k-points): 20 s on 16 vCPUs (Intel Xeon).", "r²SCAN single point (34 atoms, 90 k-points): 24 s on 16 vCPUs (Intel Xeon).", "Together these used 12 vCPU-minutes."]}}